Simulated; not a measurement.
{"formula": "SrCaMn2O6", "space_group": "Cmmm", "property": "orbital make-up of the electronic states", "method": {"name": "r²SCAN+U (U = 1.7 eV on Mn), with Löwdin's projections of the states", "program": "our DFT code", "known_error": "In our tests on eleven compounds of Cr to Ni, VASP's U, which acts on other orbitals than our DFT code's, gave the d states 1 to 9 points more of the valence edge, in one made the lowest empty state another band's, and moved the d states' centre up by up to 0.4 eV and the anion's p down by up to 0.6 in the five where those were compared, while another choice of orbitals often changes a share by 10 to 60% of itself."}, "notes": ["Our DFT code projects the states on free atoms' orbitals, made orthogonal by Löwdin's method, and our own script averages over energy, so counts and shares are approximate.", "A shell's centre is the mean energy of the middle 80% of its filled states, over all its element's atoms, and its marks are the means around their 10% and 90% points. Its count includes its share of the bonds, so a formally empty shell has one too.", "What a shell has below the lowest energy that is counted, as in the 2s bands of N, O and F, is left out, so its count can be short.", "Energies are from the valence-band top, and states are counted down to −12 eV. A shell may have gaps between its marks, so its centre is a mean and needn't be a level. Weight in a distant band can pull a mark far out, and the centre too.", "The U lowers the filled states of the shell that it acts on and raises the empty ones, so these figures depend on its size.", "The shares of the highest filled and the lowest empty state are means over any states that are degenerate with them. Those within 0.3 eV can differ, since a flatter band nearby can outweigh that state.", "The rest of the states lies in shells that aren't named, such as most elements' outer s, or in no orbital, as between the atoms. Most metals' empty p shells aren't projected on, so their neighbours' counts and shares take in part of that weight.", "The empty d shells of Sr and Ca are projected on for the shares, and not for the counts.", "The d shells of Sr and Ca are wide enough to take in part of the neighbours' states, so their weight in the filled states can be too high.", "The remaining notes are on the crystal's structure and ground state.", "In our tests on oxides, the gap in r²SCAN with a U missed measured ones by 0.5 eV on average, and was about as often too wide as too narrow.", "r²SCAN+U can choose the wrong magnetic order, or give one to a crystal that really has none."], "caution": "The crystal's structure or ground state is in some doubt; see the notes after the results.", "structure": {"cell": {"a": 7.449, "b": 7.539, "c": 3.798}, "sites": [["Sr", "2a", 0, 0, 0], ["Ca", "2b", 0.5, 0, 0], ["Mn", "4f", 0.25, 0.25, 0.5], ["O", "4e", 0.25, 0.25, 0], ["O", "4h", 0.2869, 0, 0.5], ["O", "4j", 0, 0.2213, 0.5]], "relaxed_in": "r²SCAN+U (U = 1.7 eV on Mn)", "starting_structure": "a calculated one from the Materials Project"}, "values": {"filled_shells": {"Mn 3d": {"electrons_per_atom": 4.8, "centre_eV": -4.33, "lower_mark_eV": -5.7, "upper_mark_eV": -1.2}, "O 2p": {"electrons_per_atom": 5.1, "centre_eV": -2.56, "lower_mark_eV": -5.4, "upper_mark_eV": -0.6}}, "shares_within_0.3_eV_of_the_valence_band_top_percent": {"O 2p": 97, "Ca 3d": 1, "Sr 4d": 1, "Mn 3d": 1, "the rest": 1}, "shares_within_0.3_eV_of_the_conduction_band_bottom_percent": {"Mn 3d": 77, "O 2p": 13, "the rest": 9}, "shares_of_the_highest_filled_state_percent": {"O 2p": 99, "the rest": 1}, "shares_of_the_lowest_empty_state_percent": {"Mn 3d": 84, "O 2p": 6, "Sr 4d": 1, "the rest": 8}}, "ground_state": {"method": "r²SCAN+U", "program": "our DFT code", "energy_above_hull_meV_per_atom": 50, "magnetic_order": "antiferromagnetic"}, "notes_on_the_results": {"notes": ["The remaining notes are on the crystal's structure and ground state.", "Another structure of this formula, one from the Materials Project in space group Pmc2_1, lies 9 meV per atom below the crystal."]}, "run_times": {"this_property": ["Our DFT code, r²SCAN+U single point with density of states, 2 runs (20 atoms, 144 k-points, 968-point k-mesh for the density of states, spin-polarised): 81 s to 2.0 min each on 16 vCPUs (Intel Xeon).", "Of these, the runs added for the analysis of the shells (methods run: r²SCAN+U) used 31 vCPU-minutes.", "Of these, the runs added for the analysis of the band edges (methods run: r²SCAN+U) used 22 vCPU-minutes.", "A calculation may also rest on runs that weren't added for it."]}}